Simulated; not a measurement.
{"formula": "SrCrO4", "space_group": "I4_1/a", "property": "phonon spectrum", "method": {"name": "harmonic phonons by finite displacements in r²SCAN", "program": "The DFT code for the forces and phonopy 4.13 for the interpolation, with our own scripts for the force constants and sums", "known_error": "In our tests of r²SCAN on insulators without moments, the highest optical frequency at Γ, without any longitudinal shift, was typically 1.3% from the measured one (91 crystals) and the entropy at 298 K 1.2% (62), with nine in ten within about 6 and 4%, but one soft polar mode was 30% too low."}, "notes": ["The force constants are from frozen waves at 4 distinct wavevectors, on a superlattice that is at least 10 Å across.", "The LO–TO splitting is from Born charges and ε∞ found by perturbation theory with r²SCAN.", "The optical frequencies at Γ are without the shift of the longitudinal modes.", "The sums over the modes are given whether or not the crystal survives to each temperature, and leave out anharmonicity and thermal expansion.", "An instability between the calculated wavevectors could be missed, as could a weak one to a uniform strain.", "The Debye temperature is that of a Debye spectrum with the same mean frequency, and can lie far from the usual one, which rests on the sound waves.", "The dispersion's lines are in the reciprocal axes of the conventional cell, and run from Γ up to the wave that doubles the primitive cell. A point with * is interpolated, which is least sure for the lowest branches, and can make a real mode imaginary. At ζ = 0 the longitudinal modes have their shift for that direction.", "Wavevectors q are in the reciprocal axes of the conventional cell.", "The remaining notes are on the crystal's structure and ground state.", "In a chromate or an alkali metal's vanadate, the gap in r²SCAN can be too wide, as four were by 15 to 23% in our tests."], "values": {"has_imaginary_modes": false, "highest_frequency_cm-1": 993, "optical_frequencies_at_gamma_cm-1": [89, 89, 100, 100, 121, 132, 132, 156, 164, 170, 175, 175, 215, 215, 240, 358, 366, 373, 395, 395, 399, 400, 421, 424, 424, 883, 883, 890, 904, 904, 908, 912, 948], "highest_longitudinal_frequency_at_gamma_cm-1": 993, "frequencies_at_zone_boundary_cm-1": {"q = (0, 0, 1)": [61, 61, 74, 74, 108, 108, 118, 118, 127, 127, 165, 165, 169, 169, 198, 198, 221, 221, 371, 371, 390, 390, 391, 391, 406, 406, 431, 431, 875, 875, 908, 908, 912, 912, 968, 968], "q = (1/2, 1/2, 0)": [71, 71, 85, 85, 118, 118, 128, 128, 158, 158, 164, 164, 170, 170, 200, 200, 207, 207, 350, 350, 364, 364, 399, 399, 418, 418, 436, 436, 892, 892, 904, 904, 928, 928, 944, 944], "q = (1/2, 0, 1/2)": [73, 85, 88, 96, 105, 117, 121, 137, 145, 155, 162, 164, 175, 176, 198, 200, 208, 221, 354, 362, 373, 381, 386, 393, 412, 422, 426, 435, 888, 888, 903, 906, 912, 912, 926, 990]}, "dispersion_cm-1": {"(ζ, 0, 0)": {"ζ = 0": [0, 0, 0, 89, 89, 100, 121, 124, 132, 132, 156, 164, 170, 175, 215, 215, 232, 240, 358, 366, 373, 395, 398, 399, 400, 421, 424, 424, 883, 883, 890, 904, 908, 912, 948, 993], "ζ = 1/2*": [71, 82, 90, 102, 111, 112, 123, 137, 144, 144, 162, 165, 176, 180, 192, 206, 207, 223, 354, 362, 373, 380, 384, 399, 409, 422, 424, 435, 884, 890, 906, 907, 908, 919, 920, 990], "ζ = 1": [61, 61, 74, 74, 108, 108, 118, 118, 127, 127, 165, 165, 169, 169, 198, 198, 221, 221, 371, 371, 390, 390, 391, 391, 406, 406, 431, 431, 875, 875, 908, 908, 912, 912, 968, 968]}, "(ζ, ζ, 0)": {"ζ = 0": [0, 0, 0, 89, 89, 100, 121, 124, 132, 132, 156, 164, 170, 175, 215, 215, 232, 240, 358, 366, 373, 395, 398, 399, 400, 421, 424, 424, 883, 883, 890, 904, 908, 912, 948, 993], "ζ = 1/4*": [49, 66, 89, 91, 107, 109, 131, 134, 140, 145, 156, 164, 179, 187, 193, 206, 212, 222, 351, 360, 374, 378, 388, 403, 412, 413, 424, 439, 881, 897, 906, 906, 912, 915, 931, 980], "ζ = 1/2": [71, 71, 85, 85, 118, 118, 128, 128, 158, 158, 164, 164, 170, 170, 200, 200, 207, 207, 350, 350, 364, 364, 399, 399, 418, 418, 436, 436, 892, 892, 904, 904, 928, 928, 944, 944]}, "(0, 0, ζ)": {"ζ = 0": [0, 0, 0, 89, 89, 100, 100, 121, 132, 132, 164, 170, 175, 175, 210, 215, 215, 240, 365, 366, 373, 395, 395, 399, 400, 424, 424, 424, 883, 883, 904, 904, 908, 912, 948, 981], "ζ = 1/2*": [39, 39, 70, 80, 80, 107, 107, 125, 125, 136, 160, 170, 170, 173, 198, 218, 218, 226, 364, 377, 378, 392, 392, 392, 403, 419, 428, 428, 878, 878, 908, 909, 909, 911, 955, 978], "ζ = 1": [61, 61, 74, 74, 108, 108, 118, 118, 127, 127, 165, 165, 169, 169, 198, 198, 221, 221, 371, 371, 390, 390, 391, 391, 406, 406, 431, 431, 875, 875, 908, 908, 912, 912, 968, 968]}}, "density_of_states": {"bin_width_cm-1": 50, "percent_of_modes": [1, 10, 16, 15, 8, 0, 1, 15, 12, 0, 0, 0, 0, 0, 0, 0, 0, 7, 13, 3]}, "mean_frequency_cm-1": 385, "mean_frequency_by_element_cm-1": {"Sr": 124, "Cr": 447, "O": 435}, "debye_temperature_of_the_mean_frequency_K": 738, "widest_gap_cm-1": 433, "branch_groups": [{"branches": 18, "range_cm-1": [0, 240], "kinetic_energy_percent": {"O": 51, "Sr": 33, "Cr": 16}}, {"branches": 10, "range_cm-1": [346, 442], "kinetic_energy_percent": {"O": 89, "Cr": 10}}, {"branches": 8, "range_cm-1": [875, 993], "kinetic_energy_percent": {"O": 75, "Cr": 25}}], "zero_point_energy_meV_per_atom": 71.6, "vibrational_free_energy_meV_per_atom": {"50 K": 71, "100 K": 69, "200 K": 58, "298 K": 39, "600 K": -55, "1000 K": -233}, "vibrational_entropy_J_per_K_mol_atoms": {"50 K": 1.9, "100 K": 6.6, "200 K": 15.2, "298 K": 22.0, "600 K": 36.5, "1000 K": 48.4}, "isochoric_heat_capacity_J_per_K_mol_atoms": {"50 K": 4.2, "100 K": 9.6, "200 K": 15.4, "298 K": 18.4, "600 K": 22.5, "1000 K": 24.0}, "isochoric_specific_heat_at_298_K_J_per_g_K": 0.543, "mean_on_site_force_constant_N_per_m": {"Sr": 93, "Cr": 991, "O": 261}, "rms_displacement_along_one_axis_at_298_K_Å": {"Sr": 0.098, "Cr": 0.086, "O": 0.116}, "rms_displacement_along_one_axis_at_0_K_Å": {"Sr": 0.043, "Cr": 0.04, "O": 0.064}, "rms_displacement_by_axis_at_298_K_Å": {"Sr": {"c": 0.088, "perpendicular to c": 0.103}, "Cr": {"c": 0.087, "perpendicular to c": 0.085}, "O": {"c": 0.114, "perpendicular to c": 0.116}}}, "measured": ["Measured on SrCrO4 (P21/c): highest zone-centre phonon 970 cm⁻¹ (single crystal, Raman spectroscopy)."], "structure": {"origin_choice": 2, "cell": {"a": 5.189, "c": 12.325}, "sites": [["Sr", "4a", 0, 0.25, 0.125], ["Cr", "4b", 0, 0.25, 0.625], ["O", "16f", 0.1067, 0.0101, 0.6995]], "relaxed_in": "r²SCAN", "starting_structure": "a calculated one from the Open Quantum Materials Database"}, "ground_state": {"method": "r²SCAN", "program": "dft", "energy_above_hull_meV_per_atom": 14, "magnetic_order": "none"}, "notes_on_the_results": {"notes": ["The zone's boundary is listed only where a wave doubles the cell. The softest mode there has 45% of its kinetic energy on Sr, 40% on O and 15% on Cr, and moves the atoms mostly perpendicular to c.", "The remaining notes are on the crystal's structure and ground state.", "The crystal lies 14 meV per atom above another structure of this formula, a measured one (COD 9014695) in space group P2_1/c."]}, "run_times": {"this_property": ["r²SCAN single point, 11 runs (12 atoms, 128 k-points): 12 to 25 s each on 4 vCPUs (AMD EPYC), summing to 4.1 min.", "r²SCAN single point, 32 runs (24 atoms, 64 k-points): 12 to 26 s each on 16 vCPUs (AMD EPYC), summing to 9.7 min.", "r²SCAN DFPT permittivity and Born charges with their ground state (12 atoms, 128 k-points, further k-points of its own for the field's response): 9 s on 16 vCPUs (AMD EPYC).", "phonopy, phonon spectrum and thermal properties from given force constants (12 atoms): 7 s on 4 vCPUs (AMD EPYC).", "phonopy, phonon density of states from given force constants (12 atoms): 5 s on 4 vCPUs (AMD EPYC).", "phonopy, phonon dispersion from given force constants (12 atoms): 2 s on 4 vCPUs (AMD EPYC).", "Together these used 2.9 vCPU-hours."]}}